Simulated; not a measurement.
{"formula": "Ag2SnSe3", "space_group": "Fdd2", "property": "band gap under pressure", "method": {"name": "r²SCAN+rVV10, from cells of slightly less and more volume with the shape and atoms relaxed, at 0 K", "program": "dft", "known_error": "In our tests of r²SCAN on nine mostly stiff crystals without moments, the gap's dE/d ln V was on average 1.0 eV from the measured one and its dE/dP 7 meV per GPa, though a soft crystal's error per GPa can be many times that."}, "notes": ["The slopes leave out spin–orbit coupling, which can change them.", "The remaining notes are on the crystal's structure and ground state.", "r²SCAN+rVV10 puts Cu's and Ag's filled d levels too high, so such a compound's gap is typically 0.6 to 1.1 eV too narrow, and can close."], "caution": "Some of these results are doubtful; see the notes after them.", "structure": {"cell": {"a": 8.654, "b": 26.114, "c": 11.165}, "sites": [["Ag", "8a", 0, 0, 0], ["Ag", "8a", 0, 0, 0.4082], ["Ag", "16b", 0.0912, 0.1908, 0.4692], ["Sn", "16b", -0.0194, 0.3372, 0.468], ["Se", "16b", -0.0308, 0.4189, 0.3344], ["Se", "16b", 0.0478, 0.0952, 0.363], ["Se", "16b", 0.0284, 0.2409, 0.8351]], "relaxed_in": "r²SCAN+rVV10", "starting_structure": "a calculated one from the Alexandria database"}, "values": {"gap_slope_with_pressure_meV_per_GPa": 2.4, "gap_slope_with_log_volume_eV": -0.1, "least_direct_gap_slope_with_log_volume_eV": null, "hydrostatic_bulk_modulus_GPa": 39.7}, "ground_state": {"method": "r²SCAN+rVV10", "program": "dft", "energy_above_hull_meV_per_atom": 18, "band_gap_eV": 0.37, "band_gap_with_spin_orbit_eV": 0.36, "magnetic_order": "none"}, "notes_on_the_results": {"notes": ["With 1% less and more volume (steps of 0.01 in ln V), and the shape and atoms relaxed, the pressure changes by +0.41 and −0.38 GPa, which is a bulk modulus of 39.7 GPa. Each 1% of volume changes a by 0.37%, b by 0.19% and c by 0.43%.", "The r²SCAN+rVV10 gap changes by +2 meV when squeezed and by 0 meV when stretched, so dE/d ln V is −0.10 eV and dE/dP is 2.4 meV per GPa. The two sides differ, so that slope is rough.", "The least direct gap changes by +19 meV when squeezed and by −14 meV when stretched. Those make no single slope. The squeezed side alone gives a dE/d ln V of −1.89 eV and the stretched side −1.41, and neither counts as a result.", "A slope of under 1 eV in the volume is within the method's error, so even its sign is unsure.", "The remaining notes are on the crystal's structure and ground state.", "The crystal's relaxation moved far from the starting structure."]}, "run_times": {"this_property": ["r²SCAN+rVV10 relaxation in a fixed cell, 8 runs (24 atoms, 72 k-points): from 39 s (1 step) to 2.4 min (5 steps) on 16 vCPUs (Intel Xeon), summing to 13 min.", "r²SCAN+rVV10 single point with band energies, 3 runs (24 atoms, 48 k-points, bands at 19 k-points): 28 to 29 s each on 16 vCPUs (Intel Xeon), summing to 85 s.", "Together these used 3.8 vCPU-hours."]}}